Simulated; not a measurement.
{"formula": "Ba(PF6)F", "space_group": "P-1", "property": "point defect", "of": {"defect": "interstitial Ba"}, "method": {"name": "DD-RSH-CAM supercell at one k-point, with the atoms held where r²SCAN left them after a search in PBEsol, and corrected for its size", "program": "VASP 6.6.1, with our DFT code for the band gap and the permittivities, and pydefect 0.10.1 for the correction"}, "notes": ["Charges from +2 to 0 were calculated, in a supercell of 90 atoms whose images lie 10.7 Å apart. There, at one mean-value k-point, away from Γ, VASP relaxed seven defect structures with PBEsol, and then, with r²SCAN, the best at each charge that the defect held. A relaxation stops, often at its first step in the second functional, once it is predicted to gain under 4 meV more in the first or 8 meV in the second, and that gain is counted. One that runs out of steps may have up to 50 meV left. The size correction (after Kumagai and Oba) uses a static permittivity of 6.5 to 7.9 by axis.", "Only its likeliest places were calculated, so a lower one may have been missed. Only the nearest neighbours are listed, so longer bonds may be left out.", "In our tests on seven alkali halides, DD-RSH-CAM's gap was within 0.45 eV of the measured one in five, and 0.8 and 1.3 eV too wide in the two fluorides. So this gap may be too wide, and levels may lie nearer one edge or both than is given.", "The remaining notes are on the crystal's structure and ground state.", "The gap of a halide in r²SCAN is typically 25 to 35% too narrow, by our tests."], "caution": "Some of these results are doubtful; see the notes after them.", "structure": {"cell": {"a": 4.705, "b": 7.306, "c": 7.516, "alpha": 106.23, "beta": 102.12, "gamma": 90.3}, "sites": [["Ba", "2i", 0.1691, 0.3317, 0.2772], ["P", "2i", 0.3576, 0.1907, 0.7951], ["F", "2i", 0.1096, 0.0691, 0.8459], ["F", "2i", 0.1492, 0.1808, 0.5941], ["F", "2i", 0.2149, 0.386, 0.8942], ["F", "2i", 0.2837, 0.5905, 0.5946], ["F", "2i", 0.3951, 0.6865, 0.2478], ["F", "2i", 0.4367, 0.7954, 0.9973], ["F", "2i", 0.5048, 0.0045, 0.2964]], "relaxed_in": "r²SCAN", "starting_structure": "a guess, made by putting other elements into another crystal's structure, and relaxing or resizing it with learned potentials"}, "values": {"host_band_gap_eV": 12.8, "stable_charges": [2, 0], "further_charges_may_be_stable": true, "transition_levels": [{"charges": "+2/0", "above_valence_band_eV": 7.51, "below_conduction_band_eV": 5.29}]}, "ground_state": {"method": "r²SCAN", "program": "our DFT code", "energy_above_hull_meV_per_atom": 0, "magnetic_order": "none"}, "notes_on_the_results": {"notes": ["VASP then ran DD-RSH-CAM on three of the defect's structures and on the perfect cell, with the atoms held. Those are the states that were stable in r²SCAN or might become so, and the hybrid hasn't tested any other charge. The valence-band top is the perfect cell's highest level, moved by r²SCAN's step from its k-point to the true top, and the gap of 12.8 eV is DD-RSH-CAM's by our DFT code. DD-RSH-CAM's share of exact exchange falls from 100% at short range to 48% at long range, which is the inverse of the crystal's electronic permittivity, and is half way between at 0.3 Å.", "As the Fermi level rises through the gap, the defect's charge goes from +2 to 0. (+2/0) lies 7.51 eV above the valence-band top and 5.29 eV below the conduction-band bottom. It takes more than one electron at once (negative U), and there the charge +1 lies 1.09 eV higher. No negative state was found to be stable in the gap.", "Counting from the valence-band top, the study from r²SCAN's energies, in HSE06's gap of 8.7 eV, has (+2/0) at 4.39 eV. That puts (+2/0) 4.29 eV below HSE06's conduction-band bottom.", "At a charge of +2, it has 9 F at 2.42 to 2.86 Å, and 3 F atoms have moved 0.6 to 0.8 Å away from it. At a charge of 0, it has 8 F at 2.46 to 2.77 Å and 1 P at 2.97 Å, and 2 F atoms have moved 0.9 to 1.2 Å off their sites.", "At a charge of 0, DD-RSH-CAM leaves a force of 2.1 eV/Å, net of any in the perfect cell, on an atom, so that state might gain up to some tenths of an eV by relaxing.", "At a charge of +2 and 0 at least one starting structure didn't settle, or rearranged the whole cell, and is left out. No run was made at a negative charge, since the search stops where PBEsol shows no level of the defect's own for more electrons, so such a state isn't ruled out."], "on_the_method": {"known_error": "This sort of defect wasn't checked systematically, but donors' levels deeper than 0.1 eV were 0.4 eV from measured ones on average, and anion vacancies' 0.2 eV."}}, "run_times": {"this_property": ["Our DFT code, r²SCAN DFPT permittivity and Born charges with their ground state (18 atoms, 45 k-points, further k-points of its own for the field's response): 12 s on 16 vCPUs (AMD EPYC).", "Our DFT code, RPA@r²SCAN dielectric matrix at one q-point with its ground state (18 atoms, 2 k-points, 1,009 empty bands, 150 eV screening cutoff): 23 s on 16 vCPUs (Intel Xeon).", "Our DFT code, DD-RSH-CAM single point (18 atoms, 24 k-points): 77 s on 16 vCPUs (Intel Xeon).", "Our DFT code, r²SCAN single point (18 atoms, 45 k-points): 16 s on 4 vCPUs (Intel Xeon).", "Our DFT code, HSE06 single point (18 atoms, 24 k-points): 69 s on 16 vCPUs (Intel Xeon).", "Our DFT code, r²SCAN single point with band energies (18 atoms, 96 k-points, bands at 4 k-points): 17 s on 16 vCPUs (Intel Xeon).", "Our DFT code, r²SCAN DFPT Γ-point phonons, permittivity and Born charges with their ground state (18 atoms, 45 k-points, further k-points of its own for the field's response): 32 s on 16 vCPUs (AMD EPYC).", "pydefect, finite-size charge corrections, 8 runs: 2 to 4 s each on 4 vCPUs, summing to 20 s.", "Its runs, timed or not, include those on the perfect crystal, and the semilocal search for the defect's structures."]}}